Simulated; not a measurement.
{"formula": "BaF2", "space_group": "Fm-3m", "property": "the electronic permittivity and Born charges in a chosen functional, on the same structure", "method": {"name": "the electrons' response, starting from the crystal as relaxed in r²SCAN", "program": "our DFT code", "settings": {"functional": "hse06"}, "run_in": "HSE06", "as_run": ["Our DFT code calculated the response to a field by perturbation theory in HSE06, on the structure from r²SCAN."], "by_quantity": ["birefringence: HSE06, on the structure from r²SCAN, of the electrons alone, at long wavelengths; in size", "electronic permittivity: HSE06, on the structure from r²SCAN", "refractive index: HSE06, on the structure from r²SCAN, of the electrons alone, at long wavelengths"], "in_general": "Perturbation theory in the chosen functional, with no U, gives the electrons' response to a uniform field, with local fields and exchange and correlation. The structure and magnetic order stay the ground state's, so a difference between functionals is the electrons' alone. Against about 20 crystals' measurements, the mean permittivity in PBEsol was typically 10% high, in r²SCAN 4% high and in HSE06 2% off, more at narrow gaps. Our DFT code, or in a repeat VASP, gives the permittivity and the Born charges, and our own scripts impose the crystal's symmetry and the charges' sum rule, and take square roots for the indices."}, "notes": ["Our DFT code calculated the response to a field by perturbation theory in HSE06, on the structure from r²SCAN."], "values": {"electronic_permittivity_in_HSE06": 2.2, "refractive_index_in_HSE06": 1.484, "birefringence_in_HSE06": 0}, "structure": {"cell": {"a": 6.195}, "sites": [["Ba", "4a", 0, 0, 0], ["F", "8c", 0.25, 0.25, 0.25]], "relaxed_in": "r²SCAN", "starting_structure": "a measured one from the Crystallography Open Database"}, "notes_on_the_results": {"notes": ["Electronic permittivity ε∞, with the ions held: 2.20. Well below the gap and above the vibrations, the mean gives a refractive index of 1.484.", "Born charges in e, as means over directions: Ba +2.57, F −1.29."]}, "run_times": {"this_calculation": ["Our DFT code, HSE06 single point (3 atoms, 4×4×4 k-mesh): 13 s on 16 vCPUs (Intel Xeon).", "Our DFT code, HSE06 DFPT permittivity and Born charges with their ground state (3 atoms, 4×4×4 k-mesh): 13 s on 16 vCPUs (Intel Xeon).", "Together these used 6.9 vCPU-minutes."]}}